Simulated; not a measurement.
{"formula": "SrIn2N2", "space_group": "P6_3/mmc", "property": "band gap under pressure", "method": {"name": "r²SCAN, from cells of slightly less and more volume with the shape and atoms relaxed, at 0 K", "program": "dft", "known_error": "In our tests of r²SCAN on nine mostly stiff crystals without moments, the gap's dE/d ln V was on average 1.0 eV from the measured one and its dE/dP 7 meV per GPa, though a soft crystal's error per GPa can be many times that."}, "structure": {"cell": {"a": 3.51, "c": 16.485}, "sites": [["Sr", "2a", 0, 0, 0], ["In", "4f", "1/3", "2/3", 0.1652], ["N", "4f", "1/3", "2/3", 0.6019]], "relaxed_in": "r²SCAN", "starting_structure": "a guess, made by putting other elements into another crystal's structure, and relaxing or resizing it with learned potentials"}, "values": {"gap_slope_with_pressure_meV_per_GPa": 59.8, "gap_slope_with_log_volume_eV": -5.89, "least_direct_gap_slope_with_log_volume_eV": -5.89, "hydrostatic_bulk_modulus_GPa": 98.5}, "ground_state": {"method": "r²SCAN", "program": "dft", "energy_above_hull_meV_per_atom": 0, "band_gap_eV": 0.62, "magnetic_order": "none"}, "notes_on_the_results": {"notes": ["With 2% less and more volume (steps of 0.02 in ln V), and the shape and atoms relaxed, the pressure changes by +2.06 and −1.88 GPa, which is a bulk modulus of 98.5 GPa. Each 1% of volume changes a by 0.35% and c by 0.29%.", "The r²SCAN gap changes by +118 meV when squeezed and by −117 meV when stretched, so dE/d ln V is −5.89 eV and dE/dP is 59.8 meV per GPa.", "The gap stays direct, so the least direct gap has nearly the same slope.", "The remaining notes are on the crystal's structure and ground state.", "At its size, the gap in r²SCAN is typically 20 to 40% too narrow, by our tests, and can be under half the real one."]}, "run_times": {"this_property": ["r²SCAN relaxation in a fixed cell, 5 runs (10 atoms, 363 k-points): from 5 s (1 step) to 10 s (4 steps) on 16 vCPUs (AMD EPYC), summing to 42 s.", "r²SCAN single point with band energies, 3 runs (10 atoms, 162 k-points): from 10 s (bands at 24 k-points) to 11 s (bands at 30 k-points) on 4 vCPUs (AMD EPYC), summing to 31 s.", "Together these used 13 vCPU-minutes."]}}